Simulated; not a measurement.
{"formula": "Rb2CaNpO6", "space_group": "Fm-3m", "property": "optical response and colour of a metal", "method": {"name": "r²SCAN", "program": "dft", "known_error": "In our tests on 21 metals, its reflectance near 633 nm missed the measured one by 4 percentage points in the median, but by 19 to 28 in copper, TiN and AuAl₂, and in an earlier test by 38 in VN."}, "notes": ["The spectrum is that of independent particles, without local fields or spin–orbit coupling. The free electrons' damping isn't calculated, but taken as 0.1 eV. The transitions between bands are smeared by 0.1 eV, and their lifetimes, which would smooth peaks and dips, are left out.", "A reflectance is a flat surface's at normal incidence, and the colour is that of its mirror reflection in daylight. They and ε are means over polarisations. The film is free-standing and has that mean ε, and the sunlight is AM1.5G. The sphere is far smaller than the wavelength, and a value for a range is a mean over photon energy. The dip is the lowest clear local minimum from 390 to 750 nm, and its place is only rough.", "These are the figures of the magnetic order that is given, and can change much with that order. The plasma energy and colour can be far off if the moments are false. Correlation, which makes the electrons of a narrow f band heavier, is left out, so the real plasma energies are probably lower. r²SCAN misplaces the f levels of Np, so the transitions from or to them are unreliable.", "The lowest plasmon is taken as the first energy at which ε₁ rises through zero with an ε₂ under 2, or under 5 if that zero is sharp. The strongest peak of energy loss can lie far higher.", "The remaining notes are on the crystal's structure and ground state.", "Without a U, r²SCAN can turn an insulating oxide or halide with moments into a metal.", "r²SCAN can give a metal moments that are too large, or that the real one lacks, and can choose the wrong order."], "caution": "The crystal's structure or ground state is in some doubt; see the notes after the results.", "values": {"unscreened_plasma_energy_of_free_electrons_eV": 1.02, "lowest_plasmon_eV": 0.86, "interband_onset_eV": null, "width_of_clear_window_above_plasmon_eV": 0.85, "reflectance_percent": {"450 nm": 27, "550 nm": 17, "633 nm": 12, "650 nm": 12}, "permittivity_at_633_nm": {"ε1": 4.2, "ε2": 0.73}, "dip_in_reflectance": {"wavelength_nm": 420, "reflectance_percent": 18}, "interband_ε2": {"0.5 eV": 6.2, "0.75 eV": 0.98, "1 eV": 0.13, "1.25 eV": 0.0, "1.5 eV": 0.02, "2 eV": 0.57, "3 eV": 4.1, "5 eV": 1.4}, "colour_CIELAB": {"L*": 48, "a*": -2, "b*": -14, "C*": 15}, "sunlight_absorbed_by_an_opaque_piece_percent": 82, "daylight_through_a_10_nm_film_percent": 85, "absorption_of_a_small_sphere_in_water_um2_per_um3": {"400 to 700 nm": 8.3, "700 to 1350 nm": 0.81}, "mean_interband_ε2_from_800_to_2500_nm": 0.8}, "structure": {"cell": {"a": 8.666}, "sites": [["Rb", "8c", 0.25, 0.25, 0.25], ["Ca", "4a", 0, 0, 0], ["Np", "4b", 0.5, 0.5, 0.5], ["O", "24e", 0.2703, 0, 0]], "relaxed_in": "r²SCAN", "starting_structure": "a calculated one from the Alexandria database"}, "ground_state": {"method": "r²SCAN", "program": "dft", "energy_above_hull_meV_per_atom": 90, "magnetic_order": "ferromagnetic", "kind_of_order_is_decided_in_this_method": false}, "notes_on_the_results": {"notes": ["With the transitions between bands, the lowest plasmon lies at 0.86 eV, where the mean ε₁ rises through zero and ε₂, with the free electrons' part, is 0.79.", "Up to 8 eV, the mean ε₂ of the transitions between bands has 5 peaks, of which the lowest in energy and the most prominent are 1.5 at 1.8 eV, 6.0 at 2.8 eV, 4.9 at 6.0 eV and 5.1 at 7.4 eV. It is already over 1 at 0.3 eV, the lowest energy that is looked at, so no onset is given. But it falls under 1 higher up. Counting only energies below 5 eV, it stays there longest from 0.75 eV, and that stretch ends at 1.71 eV. It stays under 1 from the plasmon up to 1.71 eV, which is a clear window of 0.85 eV.", "Between 0.5 and 5 eV, a small sphere of it in water absorbs with its most prominent peak at 3.28 eV, where its cross-section for each volume is 39 μm² per μm³ and ε is 0.81 + 3.5i. The sphere's plasmon needs ε₁ near −3.5 and a small ε₂.", "The remaining notes are on the crystal's structure and ground state.", "The magnetic order is undecided, since a rougher run with opposed spins, which are slight within the atomic spheres, ended near or below parallel spins and wasn't followed up.", "Spin–orbit coupling takes the ground state's largest spin moment from 0.16 to 0.10 μB."]}, "run_times": {"this_property": ["r²SCAN single point with independent-particle optics (10 atoms, 8×8×8 k-mesh, 66 empty bands, k·p interpolation between the k-points, spin-polarised): 11 min on 4 vCPUs (Intel Xeon)."]}}